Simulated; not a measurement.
{"formula": "Cu3TaTe4", "space_group": "P-43m", "property": "point defect", "of": {"defect": "Ta vacancy"}, "method": {"name": "r²SCAN+rVV10 supercell at one k-point, searched from several starting structures in PBEsol, corrected for its size, and set against HSE06's band edges", "program": "VASP 6.6.1, with our DFT code for the band edges and the permittivity, and pydefect 0.10.1 for the correction", "known_error": "This sort of defect wasn't checked systematically, but donors' levels deeper than 0.1 eV were 0.4 eV from measured ones on average, and anion vacancies' 0.6 eV; formation energies were 0.5 eV off for Schottky and Frenkel pairs, nearly all in halides, and a like calculation of neutral oxygen vacancies was 0.8 eV off."}, "notes": ["Charges from +3 to −5 were calculated, in a supercell of 48 atoms whose images lie 10.2 Å apart. There, at one mean-value k-point, away from Γ, VASP relaxed 48 defect structures with PBEsol, and then, with r²SCAN+rVV10, the best at each charge that the defect held. A relaxation stops, often at its first step in the second functional, once it is predicted to gain under 4 meV more in the first or 8 meV in the second, and that gain is counted. One that runs out of steps may have up to 50 meV left. The size correction (after Kumagai and Oba) uses a static permittivity of 9.2.", "At a charge of −3 or above, the vacancy's holes can bond the anions around it in many ways. So further starting structures brought those anions together, or moved one towards the empty site. The most promising new structures, if any, were also relaxed in r²SCAN+rVV10, and count where it finds them clearly lower. A still lower one isn't ruled out.", "The remaining notes are on the crystal's structure and ground state.", "r²SCAN+rVV10 puts Cu's and Ag's filled d levels too high, so such a compound's gap is typically 0.6 to 1.1 eV too narrow, and can close."], "caution": "Some of these results are doubtful; see the notes after them.", "values": {"host_band_gap_eV": 1.72, "stable_charges": null, "transition_levels": [{"charges": "+1/0", "above_valence_band_eV": null, "below_conduction_band_eV": null}, {"charges": "0/-1", "above_valence_band_eV": null, "below_conduction_band_eV": null}, {"charges": "-1/-2", "above_valence_band_eV": null, "below_conduction_band_eV": null}], "formation_energy_with_fermi_level_at_valence_band_top_eV": {"+1": null, "0": null, "-1": null, "-2": 3.75, "-3": 5.71, "-4": 7.92}, "formation_energy_with_fermi_level_in_mid_gap_eV": null, "growth_for_these_energies": {"favours_the_defect": "most", "chemical_potentials_from_elements_at_0_K_eV": {"Ta": -1.94}, "in_equilibrium_with": ["elemental Te", "solid CuTe from the Materials Project"]}, "opposite_growth": {"chemical_potentials_from_elements_at_0_K_eV": {"Ta": -0.25}, "in_equilibrium_with": ["elemental Cu", "solid Ta₂Te₃ from the Materials Project"], "adds_to_formation_energy_eV": 1.69}, "unpaired_electrons": {"+1": 0, "0": 1, "-1": 2, "-2": 3}}, "structure": {"cell": {"a": 5.903}, "sites": [["Cu", "3c", 0, 0.5, 0.5], ["Ta", "1b", 0.5, 0.5, 0.5], ["Te", "4e", 0.2409, 0.2409, 0.2409]], "relaxed_in": "r²SCAN+rVV10", "starting_structure": "a calculated one from the Materials Project"}, "ground_state": {"method": "r²SCAN+rVV10", "program": "our DFT code", "energy_above_hull_meV_per_atom": 0, "magnetic_order": "none"}, "notes_on_the_results": {"notes": ["Aligned by the mean electrostatic potential, HSE06's valence-band top lies 0.35 eV below r²SCAN+rVV10's, and its conduction-band bottom 0.12 eV above r²SCAN+rVV10's, whose gap is 1.25 eV with the supercell's settings. These values leave out spin–orbit coupling, which narrows the ground state's gap by 0.09 eV. Unless it is said below, a deep level stays put while those edges move, so its depth changes by that edge's shift.", "At a charge of −2, with three unpaired electrons and 60% of the atoms' spin on four Te, its 4 nearest Te (at first 2.65 Å away) move about 0.15 Å inwards, and its 6 nearest Cu (at first 2.95 Å away) move by under 0.05 Å on average. At a charge of −1, with two unpaired electrons and 55% of the atoms' spin on three Te, its 4 nearest Te (at first 2.65 Å away) move about 0.2 Å inwards, and its 6 nearest Cu (at first 2.95 Å away) move by under 0.05 Å on average. At a charge of 0, with one unpaired electron and 41% of the atoms' spin on one Te, its 4 nearest Te (at first 2.65 Å away) move by 0.1 to 0.3 Å inwards, and its 6 nearest Cu (at first 2.95 Å away) move by under 0.05 Å on average. At a charge of +1, its 4 nearest Te (at first 2.65 Å away) move about 0.25 Å inwards, and its 6 nearest Cu (at first 2.95 Å away) move by under 0.05 Å on average.", "The following capture's numbers are only for information, and aren't settled, since the energy of one of its two charges isn't. At a charge of 0 the defect can capture an electron from the conduction-band bottom, which frees 0.92 eV. The atoms then move, by 1.9 amu^½ Å in mass-weighted distance, and give 0.05 eV to phonons, so the emission peaks at 0.87 eV. They relax too little within the cell for the phonons' energy to be told from noise, but by a classical estimate the band is 0.12 eV wide at half its height at 300 K. As it came, that energy is 14 meV, for a Huang–Rhys factor of 3.3, which is only for information. The two states' parabolas cross 4.0 eV up, which is the classical barrier to capture without light. Any error in HSE06's gap passes into these energies. With so little relaxation the barrier can't be told from noise either. In our tests in GaN, this method's emission peaks were 0.15 to 0.9 eV too low.", "This method gives each carrier all of its band edge's move from r²SCAN to HSE06, or none of it, though a carrier may really take a part. Carriers that several atoms near the defect share are given none, which may leave the calculated state too low at a charge of +2, +1, 0 and −1. Carriers in a wide orbital are given all of it, which raises the calculated state by 0.7 eV at a charge of +2, and may be too much. So the energy at a charge of +2, +1, 0 or −1 turns on that, and isn't settled. That leaves the list of stable charges, the formation energy in mid-gap and the levels (+1/0), (0/−1) and (−1/−2) unsettled.", "With the Fermi level at the conduction-band bottom, Cu on Ta's site and a distant vacancy of Cu together seem to cost less, so there this vacancy may turn into such a pair.", "These numbers aren't settled, and are only for information. The charges that came out stable are +1, 0, −1 and −2. With the Fermi level at the valence-band top, the formation energy came out at 2.26 eV at a charge of +2, 1.33 eV at +1, 1.70 eV at 0 and 2.50 eV at −1. Counted from the valence-band top, the runs put the level (+1/0) at 0.37 eV, the level (0/−1) at 0.80 eV and the level (−1/−2) at 1.24 eV. In mid-gap the formation energy came out at 1.65 eV.", "With the Fermi level at the valence-band top, the formation energy is 10.34 eV at a charge of −5. By these runs that charge is never stable, and in a larger cell the defect may not keep it.", "The size correction reaches 3.5 eV, so the energy at a charge of −3 and −4 is less sure. Each charge's spin was chosen at a k-point that splits degenerate levels, and in PBEsol unless another came close there, so a higher one may be the true one.", "Separate calculations, on this crystal or similar ones, suggest that, at a charge of −3 or −4, the vacancy may have a lower structure than this search found, in which an atom of another element has left its own site for the empty one. So a level may be off by some tenths of an eV. The values and notes are for the structures that were found, which may persist behind a barrier that wasn't calculated."]}, "run_times": {"this_property": ["Our DFT code, r²SCAN single point, 2 runs (8 atoms): 6 s (54 k-points) and 14 s (256 k-points) on 4 vCPUs.", "Our DFT code, r²SCAN single point with band energies, 3 runs (8 atoms): from 7 s (5×5×5 k-mesh, bands at 4 k-points) to 19 s (54 k-points, bands at 29 k-points) on 4 vCPUs, summing to 38 s.", "Our DFT code, HSE06 single point with band energies (8 atoms, 5×5×5 k-mesh, bands at 6 k-points): 1.9 min on 16 vCPUs (Intel Xeon).", "Our DFT code, r²SCAN DFPT Γ-point phonons, permittivity and Born charges with their ground state (8 atoms, 5×5×5 k-mesh, further k-points of its own for the field's response): 22 s on 16 vCPUs (AMD EPYC).", "pydefect, finite-size charge corrections, 60 runs: 2 to 3 s each on 4 vCPUs, summing to 2.1 min.", "Its runs, timed or not, include those on the perfect crystal, and any on an element, but not those behind its hull of competing phases."]}}